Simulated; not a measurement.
{"formula": "NaPH2", "space_group": "C2/c", "property": "effective masses", "method": {"name": "r²SCAN without spin–orbit coupling or phonons, as the bare bands' conductivity masses, averaged over each edge's carriers at 300 K", "program": "The DFT code and BoltzTraP2 26.3.1", "known_error": "In our tests against HSE06 with spin–orbit coupling, r²SCAN's mean masses were 8% off for the electrons of 12 semiconductors and 13% off for the holes of nine, which were mostly too light."}, "notes": ["A carrier's mass is the harmonic mean over directions.", "The distance to the next band is the least at one k-point, among the states within 0.1 eV of the edge.", "Coordinates of k are in the reciprocal axes of the conventional cell.", "The remaining notes are on the crystal's structure and ground state.", "The gap in r²SCAN is typically 20 to 30% too narrow, by our tests."], "structure": {"cell": {"a": 6.234, "b": 6.564, "c": 6.062, "beta": 104.61}, "sites": [["Na", "4e", 0, 0.2114, 0.25], ["P", "4e", 0, 0.7494, 0.25], ["H", "8f", 0.1415, 0.4006, 0.8823]], "relaxed_in": "r²SCAN", "starting_structure": "a calculated one from the Alexandria database"}, "values": {"electron_mass_mₑ": 0.52, "electron_masses_by_direction_mₑ": {"at 14° from the normal to the bc plane": 0.4, "along b": 0.51, "at 14° from c": 0.76}, "electron_density_of_states_mass_mₑ": 0.85, "effective_density_of_conduction_states_at_300_K_per_cm3": 2e+19, "conduction_bottom_at": "near k = (0.09, 0, 0.12)", "distance_to_the_next_conduction_band_eV": 0.27, "hole_mass_mₑ": 1.0, "hole_masses_by_direction_mₑ": {"along [10−1]": 0.5, "along b": 1.9, "at 2° from [101]": 2.2}, "hole_density_of_states_mass_mₑ": 2.1, "effective_density_of_valence_states_at_300_K_per_cm3": 7.4e+19, "valence_top_at": "near k = (0.35, 0.01, 0.31)", "distance_to_the_next_valence_band_eV": 1.18}, "ground_state": {"method": "r²SCAN", "program": "dft", "energy_above_hull_meV_per_atom": 0, "magnetic_order": "none"}, "run_times": {"this_property": ["r²SCAN single point with band energies, 2 runs (8 atoms, 75 k-points): 5 s (bands at 2 k-points) and 8 s (bands at 140 k-points) on 4 vCPUs (AMD EPYC).", "r²SCAN single point with band energies, 4 runs (8 atoms, 75 k-points): from 4 s (bands at 320 k-points) to 6 s (bands at 287 k-points) on 16 vCPUs (AMD EPYC), summing to 19 s.", "BoltzTraP2, band interpolation and Boltzmann transport (8 atoms, 3 bands, 643 irreducible k-points): 7 s on 4 vCPUs (AMD EPYC).", "Together these used 6.4 vCPU-minutes."]}}